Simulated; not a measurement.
{"formula": "HfF4·3H2O", "space_group": "P2_1/c", "property": "Bader charges", "method": {"name": "r²SCAN+rVV10, with Bader's analysis of the density", "program": "our DFT code", "known_error": "In our tests on over 100 crystals, our DFT code's and VASP's mean charges of an element differed by 0.01 e in the median, and by about 0.3 e at most, in perchlorates, where our DFT code's match a calculation with all the electrons."}, "notes": ["Sites are numbered by element in the order of the structure's list, and are given only where an element's atoms differ by 0.05 e or more.", "A Bader charge is not an oxidation state: in a salt it's usually smaller, and in an alloy it also counts how the atoms share the space.", "Our own script averages the atoms' charges, and gives any maximum of the density on a bond between two like atoms of a non-metal or metalloid to those atoms.", "The values leave out spin–orbit coupling.", "The remaining notes are on the crystal's structure and ground state.", "The gap in r²SCAN+rVV10 is typically 20 to 30% too narrow, by our tests."], "structure": {"cell": {"a": 6.721, "b": 10.139, "c": 7.65, "beta": 103.99}, "sites": [["Hf", "4e", 0.2409, 0.0422, 0.4631], ["O", "4e", 0.262, 0.6319, 0.4433], ["O", "4e", 0.2479, 0.6289, 0.7912], ["O", "4e", 0.2905, 0.2463, 0.9893], ["H", "4e", 0.1152, 0.6175, 0.3911], ["H", "4e", 0.2328, 0.1959, 0.0751], ["H", "4e", 0.2683, 0.627, 0.6676], ["H", "4e", 0.2706, 0.7188, 0.8428], ["H", "4e", 0.2825, 0.1907, 0.882], ["H", "4e", 0.326, 0.5659, 0.3826], ["F", "4e", 0.0645, 0.607, 0.048], ["F", "4e", 0.1339, 0.1059, 0.2037], ["F", "4e", 0.2721, 0.0875, 0.7271], ["F", "4e", 0.482, 0.5794, 0.1123]], "relaxed_in": "r²SCAN+rVV10", "starting_structure": "a calculated one from the Materials Project"}, "values": {"mean_charges_e": {"Hf": 2.91, "O": -1.26, "H": 0.65, "F": -0.76}, "charges_of_unlike_sites_e": {"O1": -1.22, "O2": -1.28, "O3": -1.28}, "mean_basin_volumes_Å3": {"Hf": 9.2, "O": 17.0, "H": 1.6, "F": 14.0}}, "ground_state": {"method": "r²SCAN+rVV10", "program": "our DFT code", "energy_above_hull_meV_per_atom": 0, "magnetic_order": "none"}, "run_times": {"this_property": ["Our DFT code, r²SCAN+rVV10 single point with Bader charges (56 atoms, 90 k-points): 32 s on 16 vCPUs (AMD EPYC)."]}}